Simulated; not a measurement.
{"property": "adsorption energy beyond DFT", "adsorbate": "CH4", "adsorbate_name": "methane", "adsorbate_formula": "CH4", "surface": "bare W(110)", "series": ["Adsorption of the hydrides of C, N, O and F on bare W(110), changing the element", "Adsorption of the fluoromethanes on bare W(110), changing the number of F", "Adsorption of CHx on bare W(110), changing the number of H", "Adsorption of compounds of C on bare W(110), changing the ligands", "Adsorption of the compounds MH4 on bare W(110), changing the central atom M", "Adsorption of CH4 on the close-packed faces of bare metals, changing the metal", "Adsorption of CH4 on the metals, nitrides and oxides that meet in selective deposition, changing the surface"], "definition": "The energy of the slab with one adsorbate, less those of the relaxed clean slab and the free adsorbate, so that a negative one means binding. It has no zero-point, thermal or spin–orbit term.", "slab": "The slab was cut from the bulk crystal, with 4 atomic layers. The lowest 2 are held at the bulk's places. Its cell has 64 W, and one adsorbate on one side, which is 0.88 per nm².", "structures": "A value beyond DFT is from single points on r²SCAN+rVV10's lattice and structures, and not at its own minimum. The structure with the adsorbate is the lowest found in which it stays whole, from poses that learned potentials proposed. No atom of it is within bonding distance of the surface, and it has no ordinary hydrogen bond.", "methods": {"RPA": "Exact exchange and the RPA's correlation on PBEsol's orbitals, with PAW, cutoffs of 570 eV for the orbitals and 200 eV for the response, and the DFT code's own corrections for that cutoff and for the mesh. It takes the whole slab, without spin, in a cell 24 Å high, with a shifted 2×2 mesh, and the free adsorbate in a box. The slab has Fermi–Dirac smearing of 0.1 eV.", "the functionals": "Plane-wave PAW DFT, with a dipole correction and Gaussian smearing of 0.2 eV, extrapolated to none. r²SCAN+rVV10 relaxed the slabs at a cutoff of 570 eV with a Γ-centred 3×3 mesh. rev-vdW-DF2 and vdW-DF2 each relaxed the lowest structure and its references again, with no search of its own (so a looser form may be lower in it) and with the slab scaled to its own lattice, at 510 eV (570 for vdW-DF2). The free adsorbate is in a box, at Γ with 0.01 eV of smearing. The DFT code's cutoffs are the middle of a smooth edge, and its single points have its search for lower electronic states. The slab's runs have no spin."}, "known_errors": {"beyond DFT": "This sort of face and adsorbate is unchecked against measurements. Against 16 measured energies of NH₃ and small organic molecules on Cu, Ag, Au and Pt, RPA erred by 0.12 eV (18%) on average, and missed our marks for changes between like cases; r²SCAN+rVV10 erred by 0.22 eV (31%) in the same cases. In tests of convergence alone, a finer mesh or a higher response cutoff moved the RPA by 0.01 eV (1%) on average.", "the functionals": "Against 16 measured energies of NH₃ and small organic molecules on Cu, Ag, Au and Pt, r²SCAN+rVV10 failed our check. It missed them by 0.22 eV on average (31% of their mean), always binding too strongly, and changes between like cases by 0.22 eV (42%). The other methods' errors in the energies were 11% in rev-vdW-DF2, 34% in vdW-DF2 and 55% in RPBE (4 cases). Against the RPA on its own structures, on Cu, Ru, Mo and TiN, r²SCAN+rVV10 bound molecules more strongly by 0.42 eV on average (44%, in 38 cases), and atoms and radicals by 0.45 eV (12%, in 17). rev-vdW-DF2 did so by 21% and 13%. In 70 random cases, two searches that were at least as thorough as this one differed by over 0.05 eV in five (by up to 1.2 eV, or about 50%), and in a sixth only one of them found a minimum with the molecule whole. So a lower structure is missed in a few per cent or more. In 25 cases, 1.3 to 2 times the area moved the energy by 0.02 eV on average (1%), and 0.19 at most. On ten metallic faces two more held layers moved CO's and O's energies by 0.06 eV on average (2%), and by 0.13 at most."}, "adsorption_energy_eV": {"RPA": -0.04, "r²SCAN+rVV10": -0.16, "rev-vdW-DF2": -0.12, "vdW-DF2": -0.12}, "agreement": "All the methods agree on the sign.", "structure": {"about": "In Å, from the slab's nearest atom, with z along the outward normal.", "cell_ang": [[10.951, 0.0, 0.0], [-3.65, 10.325, 0.0], [0.0, 0.0, 24.0]], "adsorbate": ["C 0.08 -0.12 3.44", "H -0.50 0.39 2.66", "H 0.91 -0.68 2.99", "H -0.58 -0.81 3.96", "H 0.48 0.63 4.12"], "nearest_atoms_of_the_slab": ["W 0.00 0.00 0.00", "W -0.91 2.59 -0.02", "W -2.74 0.00 -0.02", "W 0.91 -2.59 -0.03", "W 2.74 0.00 -0.03", "W 1.83 2.58 -0.02", "W -1.83 -2.59 -0.02", "W 3.65 -2.58 -0.02", "W -3.65 2.58 -0.02", "W -1.82 1.29 -2.18"]}, "run_times": ["the RPA on PBEsol's orbitals, in the DFT code, 2 runs (64 to 69 atoms): 236 to 247 s each on one H200.", "the RPA on PBEsol's orbitals, for the free adsorbate, in the DFT code (5 atoms): 16 s on one H200."]}